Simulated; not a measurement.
{"formula": "La(H2PO2)3", "space_group": "P-1", "property": "relaxed structure and formation energy", "method": {"name": "r²SCAN", "program": "dft", "known_error": "On oxides and halides in our tests, it missed measured formation enthalpies by 0.07 eV per atom and volumes by 1% on average. Its competing phases and elements may have used any of our builds. Put on one zero, their energies agreed within 0.13 meV per atom in nine of ten, but about one magnetic run in fifty ended in another state."}, "notes": ["The hull is built from a list of measured and predicted phases of these elements, in the same method. Most of those were relaxed by a learned potential and then loosely by DFT, which in a few left the potential's cell as it was.", "The formation energy leaves out zero-point energy, which matters with so much hydrogen.", "A label such as H1 counts that element's sites, in the structure's order.", "The gap in r²SCAN is typically 20 to 30% too narrow, by our tests."], "values": {"formation_energy_eV_per_atom": -1.604, "energy_above_hull_meV_per_atom": 48, "cohesive_energy_eV_per_atom": 4.43, "band_gap_eV": 5.53, "gap_is_direct": false, "least_direct_gap_eV": 5.54, "density_g_per_cm3": 2.84, "volume_Å3_per_atom": 12.19, "magnetic_order": "none", "dimensions_of_bonding": 3, "is_polar": false, "nearest_neighbours_Å": {"H–P": 1.4, "P–O": 1.51, "La–O": 2.45}, "neighbours": {"La": "8 O at 2.45 to 2.63 Å", "H1, H2, H3, H4, H5 and H6": "1 P at 1.40 to 1.41 Å", "P1, P2 and P3": "2 H at 1.40 to 1.41 Å and 2 O at 1.51 to 1.54 Å (O–P–O 116 to 117°)", "O1, O2, O4 and O6": "1 P at 1.51 to 1.52 Å and 1 La at 2.45 to 2.46 Å", "O3 and O5": "1 P at 1.53 to 1.54 Å and 2 La at 2.57 to 2.63 Å"}, "lowest_mixture_of_other_formulas": [{"formula": "PH3", "space_group": "Pnma", "share_of_atoms": 0.375, "formation_energy_eV_per_atom": -0.032, "structure_is_from": "our own calculations"}, {"formula": "LaPO4", "space_group": "P2_1/c", "share_of_atoms": 0.375, "formation_energy_eV_per_atom": -3.298, "structure_is_from": "the Materials Project"}, {"formula": "H3PO4", "space_group": "P2_1/c", "share_of_atoms": 0.25, "formation_energy_eV_per_atom": -1.61, "structure_is_from": "the Materials Project"}], "energy_above_that_mixture_meV_per_atom": 48}, "structure": {"cell": {"a": 6.783, "b": 7.097, "c": 8.862, "alpha": 82.21, "beta": 74.59, "gamma": 71.83}, "sites": [["La", "2i", 0.2288, 0.4203, 0.1441], ["H", "2i", 0.1241, 0.8469, 0.6756], ["H", "2i", 0.1551, 0.9366, 0.8975], ["H", "2i", 0.2927, 0.8232, 0.3349], ["H", "2i", 0.2966, 0.4121, 0.5577], ["H", "2i", 0.3334, 0.0917, 0.5604], ["H", "2i", 0.399, 0.1401, 0.8107], ["P", "2i", 0.1784, 0.2785, 0.5628], ["P", "2i", 0.2204, 0.7756, 0.802], ["P", "2i", 0.3969, 0.8624, 0.1792], ["O", "2i", 0.0166, 0.2873, 0.7191], ["O", "2i", 0.0951, 0.3086, 0.4165], ["O", "2i", 0.1245, 0.612, 0.893], ["O", "2i", 0.2814, 0.0651, 0.1198], ["O", "2i", 0.4271, 0.6875, 0.0834], ["O", "2i", 0.4601, 0.7159, 0.7403]], "relaxed_in": "r²SCAN", "before_relaxation": {"source": "a measured one from the Crystallography Open Database", "space_group": "P-1", "cell": {"a": 6.791, "b": 7.08, "c": 8.863, "alpha": 82.64, "beta": 74.43, "gamma": 71.91}, "sites": [["La", "2i", 0.2292, 0.4208, 0.1429], ["H", "2i", 0.13, 0.844, 0.678], ["H", "2i", 0.156, 0.932, 0.892], ["H", "2i", 0.275, 0.839, 0.3277], ["H", "2i", 0.306, 0.397, 0.555], ["H", "2i", 0.331, 0.096, 0.553], ["H", "2i", 0.406, 0.137, 0.816], ["P", "2i", 0.1818, 0.2765, 0.5609], ["P", "2i", 0.2201, 0.7734, 0.8012], ["P", "2i", 0.3945, 0.8643, 0.1809], ["O", "2i", 0.0209, 0.2882, 0.7174], ["O", "2i", 0.0993, 0.3058, 0.4155], ["O", "2i", 0.1226, 0.613, 0.8946], ["O", "2i", 0.2805, 0.0653, 0.1198], ["O", "2i", 0.4272, 0.6878, 0.0853], ["O", "2i", 0.4597, 0.7126, 0.7428]]}}, "measured": ["Measured at an unlisted temperature: a = 6.791 Å, b = 7.080 Å, c = 8.863 Å, α = 82.64°, β = 74.43° and γ = 71.91° (Inorganic Chemistry, 1999; COD 4322539). The relaxed volume is 0.1% larger. In the measured cell, the relaxed fractional coordinates put every atom but H within 0.04 Å of its measured place, and every H within 0.16 Å. A measured place of H is often rough, above all where it was found with X-rays, which hardly see H and put it too near the atom that it is bonded to."], "notes_on_the_results": {"notes": ["DFT reaches this structure both by itself and after a learned potential has taken the relaxation's first steps. No distortion of lower symmetry was looked for, except any that an order of spins or orbitals brings, so the crystal may be unstable against one.", "Through its 8 O, La shares edges with 2 La, and corners with 8 P. Through its 2 H and 2 O, P1 shares corners with 2 La. Through their 2 H and 2 O, P2 and P3 each share corners with 3 La.", "The formation energy is relative to double hcp La, H₂ molecules, black P (measured enthalpies usually start from red P or else from white P, which lies higher) and O₂ molecules.", "Another structure of this formula, one from the Materials Project in space group P-1 too but with its atoms arranged differently, lies 114 meV per atom above the crystal.", "No moments survive from a start with parallel spins.", "The band gap is indirect, from Γ to a point near k = (0.39, 0.56, −0.04). The least direct gap lies at Γ. Here k is in the reciprocal axes of the conventional cell."]}, "run_times": {"relaxation_and_ground_state": ["The learned potential PET-MAD, first guess at the structure, which DFT may not use (32 atoms): 20 s on 4 vCPUs (AMD EPYC).", "r²SCAN single point, 3 runs (32 atoms): from 11 s (32 k-points, spin-polarised) to 18 s (120 k-points) on 16 vCPUs (AMD EPYC), summing to 41 s.", "r²SCAN relaxation, 2 runs (32 atoms, 6 steps): 11 s (18 k-points) and 12 s (32 k-points) on 16 vCPUs (AMD EPYC).", "r²SCAN single point with band energies, 2 runs (32 atoms, 32 k-points): 12 s (bands at 37 k-points) and 18 s (bands at 105 k-points) on 16 vCPUs (AMD EPYC).", "Together these used 26 vCPU-minutes."]}}